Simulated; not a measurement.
{"formula": "LaGaO3", "space_group": "Imma", "property": "Seebeck coefficient against doping and temperature", "of": {"carriers": "electrons"}, "method": {"name": "Boltzmann equation at a constant relaxation time, on HSE06's bands with spin–orbit coupling, as our own script fitted them to its levels and r²SCAN's", "program": "The DFT code and BoltzTraP2 26.3.1", "known_error": "In our only tests with gaps over 1 eV in r²SCAN, on three oxides and TiCoSb, whose gaps reach 2.2 eV, it fell short of all 14 measured coefficients, typically by a third."}, "notes": ["BoltzTraP2 interpolated the bands from 444 k-points that symmetry leaves distinct, and misses further points near the edges by about 2 meV.", "Each mass is that of one parabolic band with as many electrons and the same conductivity or Seebeck coefficient.", "The values without an axis are for grains of all orientations side by side.", "While one sign of carrier conducts, the coefficient depends on how the relaxation time changes with energy, and not on its length. The second set of values has scattering in proportion to the density of states, which in doped crystals missed measurements by more, nearly always falling short, and sometimes had the wrong sign.", "Doping only moves the Fermi level in the static crystal's bands, which is crude at 10²¹ per cm³. Phonon drag and polarons are left out, and whether the crystal can be so doped or so heated isn't calculated.", "The remaining notes are on the crystal's structure and ground state.", "A measured crystal that otherwise matches it is reported with a distortion to a lower symmetry, which the calculated one lacks.", "The gap in r²SCAN is typically 20 to 30% too narrow, by our tests."], "caution": "Some of these results are doubtful; see the notes after them.", "structure": {"cell": {"a": 5.487, "b": 7.759, "c": 5.539}, "sites": [["La", "4e", 0, 0.25, 0.4943], ["Ga", "4a", 0, 0, 0], ["O", "4e", 0, 0.25, 0.9273], ["O", "8g", 0.25, 0.0394, 0.25]], "relaxed_in": "r²SCAN", "starting_structure": "a calculated one from the Materials Project"}, "values": {"net_doping_per_cm3": [1e+18, 1e+19, 1e+20, 1e+21], "seebeck_coefficient_microvolt_per_K": {"300 K": [-380, -191, -58, null], "600 K": [-470, -275, -108, null], "900 K": [-524, -328, -150, null]}, "seebeck_coefficient_with_scattering_by_density_of_states_microvolt_per_K": {"300 K": [-332, -150, -36, null], "600 K": [-420, -228, -71, null], "900 K": [-471, -275, -99, null]}, "seebeck_coefficient_by_axis_microvolt_per_K": {"a": {"300 K": [-379, -190, -57, null], "600 K": [-468, -274, -107, null], "900 K": [-524, -328, -151, null]}, "b": {"300 K": [-380, -192, -59, null], "600 K": [-471, -276, -108, null], "900 K": [-525, -329, -150, null]}, "c": {"300 K": [-380, -192, -59, null], "600 K": [-470, -275, -108, null], "900 K": [-524, -328, -149, null]}}, "conductivity_over_relaxation_time_1e18_per_ohm_m_s": {"300 K": [0.067, 0.67, 6.3, null], "600 K": [0.065, 0.65, 6.2, null], "900 K": [0.062, 0.62, 5.9, null]}, "conductivity_over_relaxation_time_by_axis_1e18_per_ohm_m_s": {"a": {"300 K": [0.072, 0.71, 6.6, null], "600 K": [0.069, 0.69, 6.4, null], "900 K": [0.066, 0.66, 6.2, null]}, "b": {"300 K": [0.071, 0.71, 6.7, null], "600 K": [0.069, 0.69, 6.6, null], "900 K": [0.067, 0.67, 6.4, null]}, "c": {"300 K": [0.059, 0.58, 5.5, null], "600 K": [0.057, 0.57, 5.4, null], "900 K": [0.055, 0.54, 5.2, null]}}, "fermi_level_above_the_conduction_band_bottom_eV": {"300 K": [-0.05, 0.02, 0.18, null], "600 K": [-0.15, -0.03, 0.17, null], "900 K": [-0.28, -0.1, 0.14, null]}, "conductivity_mass_in_electron_masses": {"300 K": [0.42, 0.42, 0.45, null], "600 K": [0.43, 0.44, 0.46, null], "900 K": [0.45, 0.45, 0.48, null]}, "seebeck_mass_in_electron_masses": {"300 K": [0.41, 0.41, 0.43, null], "600 K": [0.42, 0.42, 0.42, null], "900 K": [0.42, 0.43, 0.44, null]}, "highest_power_factor_over_relaxation_time_1e10_W_per_m_K2_s": {"300 K": 2.7, "600 K": 7.9, "900 K": 23}, "doping_at_that_power_factor_per_cm3": {"300 K": 2e+19, "600 K": 6e+20, "900 K": 6e+20}, "seebeck_coefficient_at_that_power_factor_microvolt_per_K": {"300 K": -136, "600 K": -54, "900 K": -89}, "with_a_coefficient_of_at_least_100_microvolt_per_K": {"highest_power_factor_over_relaxation_time_1e10_W_per_m_K2_s": {"600 K": 7.3, "900 K": 14}, "doping_at_that_power_factor_per_cm3": {"600 K": 6e+19, "900 K": 2e+20}, "seebeck_coefficient_at_that_power_factor_microvolt_per_K": {"600 K": -136, "900 K": -101}}, "gap_of_these_bands_eV": 5.19}, "ground_state": {"method": "r²SCAN", "program": "dft", "energy_above_hull_meV_per_atom": 0, "magnetic_order": "none"}, "notes_on_the_results": {"notes": ["The bands are r²SCAN's, corrected by a fit to HSE06's own levels at 56 k-points. Near the edges the fit misses a point that is left out of it by about 7 meV, on average.", "The bands have a gap of 5.19 eV, against a gap of 4.19 eV in r²SCAN with spin–orbit coupling. HSE06 places f bands only roughly, so these results would be unreliable if the narrow f bands of La lay near a band edge, which this calculation doesn't tell.", "Within 0.3 eV of their bottom, the conduction bands have minima at Γ (one valley).", "A null Seebeck coefficient at one doping is where the Fermi level would lie over 0.5 eV beyond the gap, which wasn't calculated.", "The highest power factor is sought among the dopings of 10¹⁷ to 10²¹ per cm³ that give the coefficient the carriers' own sign, and leave the Fermi level within 0.5 eV of the gap. At 600 and 900 K it is still rising at one of those limits. At 600 and 900 K its coefficient is under 100 μV/K in size, so the carriers' own conduction of heat would leave a poor thermoelectric."]}, "run_times": {"this_property": ["r²SCAN+SOC single point with band energies, 4 runs (10 atoms, 72 k-points): from 9 s (bands at 64 k-points) to 19 s (bands at 143 k-points) on 16 vCPUs (AMD EPYC), summing to 63 s.", "r²SCAN+SOC single point with band energies, 2 runs (10 atoms, 72 k-points): 11 s (bands at 3 k-points) and 15 s (bands at 8 k-points) on 4 vCPUs (AMD EPYC).", "Gaussian-process model of a hybrid's correction to the bands, 3 runs: 3 to 5 s each on 4 vCPUs (Intel Xeon), summing to 12 s.", "HSE06+SOC single point with band energies, 2 runs (10 atoms, 3×3×3 k-mesh, light settings): 40 s (bands at 20 k-points) and 53 s (bands at 28 k-points) on 16 vCPUs (AMD EPYC).", "BoltzTraP2, band interpolation and Boltzmann transport (10 atoms, 11 bands, 444 irreducible k-points): 9 s on 4 vCPUs (Intel Xeon).", "BoltzTraP2, band interpolation and search for valleys (10 atoms, 11 bands, 444 irreducible k-points): 4 s on 4 vCPUs (Intel Xeon).", "Together these used 45 vCPU-minutes."]}}